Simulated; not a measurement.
{"formula": "TiAu2Zn3", "space_group": "C2/m", "property": "orbital make-up of the electronic states", "method": {"name": "r²SCAN, with Löwdin's projections of the states", "program": "our DFT code", "known_error": "In our tests on 61 crystals, our DFT code and VASP agreed within 0.05 eV on a centre and 1 point on a share nine times in ten, but another choice of orbitals often changes a share by 10 to 60% of itself, and typically moves a centre by 0.1 eV, or by 0.3 for an early metal's d and 0.7 for a metal's p."}, "notes": ["Our DFT code projects the states on free atoms' orbitals, made orthogonal by Löwdin's method, and our own script averages over energy, so counts and shares are approximate.", "A shell's centre is the mean energy of the middle 80% of its filled states, over all its element's atoms, and its marks are the means around their 10% and 90% points. Its count includes its share of the bonds, so a formally empty shell has one too.", "In our tests against measurement (in arXiv:1505.05245 and arXiv:2007.11150), r²SCAN put the d states of Zn and Cd 1.6 to 3.2 eV too high.", "Energies are from the Fermi level, and states are counted down to −12 eV, or −17 for Ti 3d and Zn 3d. A shell may have gaps between its marks, so its centre is a mean and needn't be a level. Weight in a distant band can pull a mark far out, and the centre too.", "Densities of states are of both spins, and are converged to about 5%, except beside narrow peaks and in dips. Those at the Fermi level are averaged over about 0.1 eV, so beside a steep edge they take in its tail.", "These states are calculated without spin–orbit coupling, which would split Au 5d.", "The remaining notes are on the crystal's structure and ground state.", "r²SCAN can give a metal moments that are too large, or that the real one lacks, and can choose the wrong order."], "caution": "Some of these results are doubtful; see the notes after them.", "structure": {"cell": {"a": 13.247, "b": 4.256, "c": 8.371, "beta": 125.08}, "sites": [["Ti", "4i", 0.1096, 0, 0.0205], ["Au", "4i", 0.2083, 0, 0.7617], ["Au", "4i", 0.4317, 0, 0.7948], ["Zn", "4i", 0.0388, 0, 0.3789], ["Zn", "4i", 0.2768, 0, 0.4197], ["Zn", "4i", 0.3627, 0, 0.1657]], "relaxed_in": "r²SCAN", "starting_structure": "a calculated one from the Alexandria database"}, "values": {"filled_shells": {"Ti 3d": {"electrons_per_atom": 3.2, "centre_eV": -1.77, "lower_mark_eV": -5.9, "upper_mark_eV": -0.3}, "Au 5d": {"electrons_per_atom": 9.7, "centre_eV": -5.41, "lower_mark_eV": -7.2, "upper_mark_eV": -4.0}, "Zn 3d": {"electrons_per_atom": 10.0, "centre_eV": -7.67, "lower_mark_eV": -8.1, "upper_mark_eV": -6.7}}, "states_at_the_fermi_level_per_eV_per_atom": 0.35, "mean_states_per_eV_per_atom_in_ranges_from_the_fermi_level": {"−1.5 to 0 eV": 0.45, "−0.3 to 0 eV": 0.38, "0 to 0.3 eV": 0.37, "0 to 1.5 eV": 0.57}, "shares_at_the_fermi_level_percent": {"Ti 3d": 52, "Au 5d": 6, "Zn 3d": 1, "the rest": 41}, "states_at_the_fermi_level_per_eV_per_atom_of_its_element": {"Ti 3d": 1.09, "Au 5d": 0.064, "Zn 3d": 0.007}}, "ground_state": {"method": "r²SCAN", "program": "our DFT code", "energy_above_hull_meV_per_atom": 37, "magnetic_order": "antiferromagnetic"}, "notes_on_the_results": {"notes": ["Within 1.5 eV of the Fermi level the density of states, per eV and atom and averaged over about 0.1 eV, is highest (0.85) at +0.80 eV. Within 1.5 eV of the Fermi level it is lowest (0.35) at the Fermi level.", "The rest of the states lies in shells that aren't named, such as most elements' outer s, or in no orbital, as between the atoms. At the Fermi level it is so large that the named shells are a poor description. Most metals' empty p shells aren't projected on, so their neighbours' counts and shares take in part of that weight."]}, "run_times": {"this_property": ["Our DFT code, r²SCAN single point with density of states (24 atoms, 160 k-points, 768-point k-mesh for the density of states, spin-polarised): 6.6 min on 16 vCPUs (AMD EPYC)."]}}